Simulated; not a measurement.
{"formula": "BiCuPdSe3", "space_group": "P2_12_12_1", "property": "point defect", "of": {"defect": "Ni on Cu's site"}, "method": {"name": "HSE06 supercell at one k-point, with the atoms held where r²SCAN left them after a search in PBEsol, and corrected for its size", "program": "VASP 6.6.1, with our DFT code for the band gap and the permittivities, our DFT code for the step to the valence-band top, and pydefect 0.10.1 for the correction", "known_error": "Twelve levels of V to Ni in five semiconductors, none an oxide or halide, lay 0.2 eV too near the valence band on average and up to 0.75. Any check of this hybrid's levels against measurement, here or in the notes, used r²SCAN's step from the supercell's highest filled level to the valence-band top. None was repeated with the hybrid's own step, which is used here. That step is calculated in our DFT code, and is taken to be the same in VASP."}, "notes": ["Charges from +3 to −1 were calculated, in a supercell of 48 atoms whose images lie 9.5 Å apart. There, at one mean-value k-point, away from Γ, VASP relaxed 25 defect structures with PBEsol, and then, with r²SCAN, the best at each charge that the defect held. A relaxation stops, often at its first step in the second functional, once it is predicted to gain under 4 meV more in the first or 8 meV in the second, and that gain is counted. One that runs out of steps may have up to 50 meV left. The size correction (after Kumagai and Oba) uses a static permittivity of 29 to 35 by axis, from our DFT code's perturbation theory with r²SCAN. That functional gives this crystal a direct gap of only 0.53 eV, so the permittivity is a rough one, from a coarse k-mesh that avoids the points of high symmetry.", "Where Ni has a partly filled d or f shell, its levels are less sure, since its structures and spins come from semilocal functionals, and a hybrid too can misplace such a shell.", "Only the nearest neighbours are listed, so longer bonds may be left out.", "The remaining notes are on the crystal's structure and ground state.", "r²SCAN puts Cu's and Ag's filled d levels too high, so such a compound's gap is typically 0.6 to 1.1 eV too narrow, and can close."], "caution": "The crystal's structure or ground state is in some doubt; see the notes after the results.", "values": {"host_band_gap_eV": 1.0, "stable_charges": [1, 0], "transition_levels": [{"charges": "+1/0", "above_valence_band_eV": 0.68, "below_conduction_band_eV": 0.32}]}, "structure": {"cell": {"a": 5.125, "b": 8.054, "c": 13.437}, "sites": [["Bi", "4a", 0.0879, 0.1216, 0.1326], ["Cu", "4a", 0.0301, 0.1147, 0.4393], ["Pd", "4a", 0.0068, 0.6342, 0.7503], ["Se", "4a", 0.2284, 0.1331, 0.9124], ["Se", "4a", 0.2331, 0.6331, 0.9142], ["Se", "4a", 0.2463, 0.3822, 0.7026]], "relaxed_in": "r²SCAN", "starting_structure": "a measured one from the Crystallography Open Database"}, "ground_state": {"method": "r²SCAN", "program": "our DFT code", "energy_above_hull_meV_per_atom": 0, "magnetic_order": "none"}, "notes_on_the_results": {"notes": ["VASP then ran HSE06 on four of the defect's structures and on the perfect cell, with the atoms held. Those are the states that were stable in r²SCAN or might become so, with any other spin that lay lowest in PBEsol but that neither of the two could hold, and the hybrid hasn't tested any other charge. The valence-band top is the perfect cell's highest level, moved by HSE06's own step from its k-point to the true top, and the gap of 1.0 eV is HSE06's by our DFT code. These values leave out spin–orbit coupling, which narrows the ground state's gap by 0.09 eV. The step from the perfect cell's highest filled level to the valence-band top is 0.14 eV, by two HSE06 runs in our DFT code on r²SCAN's structures: the perfect supercell at its one k-point, and the crystal's own cell on a k-mesh. Having only one k-point shifts that level, usually downwards through the exact exchange, and counting the step from it cancels that error.", "As the Fermi level rises through the gap, the defect's charge goes from +1 to 0. (+1/0) lies 0.68 eV above the valence-band top and 0.32 eV below the conduction-band bottom. No negative state was found to be stable in the gap (though the crossing (0/−1) lies only 0.43 eV inside the conduction band).", "Counting from the valence-band top, the study from r²SCAN's energies, in the same gap, has (+1/0) at 0.65 eV; (0/−1) at 0.88 eV.", "At a charge of +1, with two unpaired electrons and 80% of the atoms' spin on one Ni, it has 4 Se at 2.35 to 2.38 Å, where Cu had 4 Se at 2.39 Å. At a charge of 0, with one unpaired electron and 85% of the atoms' spin on one Ni, it has 4 Se at 2.34 Å, where Cu had 4 Se at 2.39 Å.", "In HSE06 some of the charge is in a band at a charge of +3, so that state is left out.", "The remaining notes are on the crystal's structure and ground state.", "The ground state's band edges weren't searched for again with spin–orbit coupling, so its gap with that may be too wide."]}, "run_times": {"this_property": ["Our DFT code, HSE06 single point with band energies (24 atoms, 30 k-points, bands at 9 k-points): 12 min on 32 vCPUs (AMD EPYC).", "Our DFT code, r²SCAN single point with band energies (24 atoms, 54 k-points, bands at 4 k-points): 23 s on 16 vCPUs (AMD EPYC).", "Our DFT code, r²SCAN DFPT permittivity and Born charges with their ground state (24 atoms, 30 k-points): 36 min on 16 vCPUs (AMD EPYC).", "Our DFT code, r²SCAN DFPT Γ-point phonons with their ground state (24 atoms, 30 k-points): 6.2 h on 16 vCPUs (AMD EPYC).", "pydefect, finite-size charge corrections, 28 runs: 2 to 3 s each on 4 vCPUs, summing to 66 s.", "Our DFT code, HSE06 single point of the perfect supercell for the step to the valence-band top (48 atoms, 1 k-point): 20 s on 16 vCPUs (Intel Xeon).", "Our DFT code, HSE06 single point with band edges for the step to the valence-band top (24 atoms, 30 k-points): 3.1 min on 16 vCPUs (Intel Xeon).", "Its runs, timed or not, include those on the perfect crystal, and the semilocal search for the defect's structures."]}}